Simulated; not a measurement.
{"film": "amorphous In–Ga–Zn oxide (In:Ga:Zn = 1:1:4)", "defect": "one H in an oxygen vacancy", "series": "Single H atoms in oxygen vacancies in amorphous In–Ga–Zn oxide (In:Ga:Zn = 1:1:4), from site to site", "method": "Plane-wave PAW DFT in our DFT code, at the one k-point (¼, ¼, ¼) and at the film's own fixed lattice. r²SCAN found the structures, with the middle of a smooth cutoff at 330 eV in the searches and then at 540 eV. HSE06, DD-PBE0 and HISS are single points at those structures, at 510 eV. DD-PBE0 has 1/ε∞ = 0.272 of exact exchange, by the film's calculated ε∞, and HISS is a double range-separated hybrid. An even number of electrons was relaxed without spin, and then tested for a lower magnetic state in r²SCAN, but in the hybrids only at saddles with a narrow gap. \"HSE06, relaxed\" is no single point, but has each structure converged again in HSE06. At each charge DFT relaxed starting structures about the site, and for a full shell that stayed there a learned potential proposed more. The lowest form at the site was taken, which needn't be the lowest in the cell. Where hops were searched, it then settled, step by step, into any lower minimum that it reaches with its electrons kept, either over less than 0.2 eV or, if that minimum is no hop away, by a way no higher than its lowest hop. Values are for the settled form unless they say otherwise. Only forms with the H on metal were searched, and a hydroxyl beside trapped electrons may lie lower. Further electrons count as the defect's if a metal within 4.2 Å of the H has a good share of them, so their trap may be a new bond beside it. Some starts at −1 moved metals or an O by 1 to 3 Å to make room for one, and how fast such a form arises is unknown. The learned potential followed up only the first round of those starts, and only where that gave a new or lower form. A formation energy has the Fermi level at the conduction edge, counts O from ½O₂ and H from ½H₂ at rest, and has Kumagai and Oba's correction for a charge's images. A level (q/q′) is the Fermi level at which those charges tie. Levels are counted from the same method's conduction edge in the perfect cell, with its atoms at rest, so a negative one is in the gap and a positive one in the band. That edge is at Γ, from a 2×2×2 mesh. Electrons that spread over more than a quarter of the atoms are the band's, and give no value. Atoms' shares and charges, lengths and harmonic wavenumbers are r²SCAN's. A free energy adds the ideal gas and three modes for each atom that comes or goes, and no other change in the film's vibrations or edges. To see whether the glass itself had relaxed, each full shell's form was undone, with any missing O put back in the best of up to 25 holes. A form one hop away wasn't, and may include such a gain. It's the end of one of the lowest few hops, and others may end lower. In, Ga and Zn count as bonded to O within 2.65, 2.35 and 2.5 Å, and to H within 2.45, 2.2 and 2.25. A bond to O is broken or made if it passes that by 0.15 Å on both sides. Coordinates are in Å from the O, the vacant site, the H or the middle of two H.", "film's_making": "The film is modelled by 6 cubic, periodic and stoichiometric cells of 156 atoms, with no surface and no hydrogen of their own. A learned potential cooled each from a melt, at 10 K/ps from 1,900 to 700 K, at no pressure. 2 more of this film's cells were dropped for beginning to crystallise. r²SCAN relaxed the cells to zero pressure, though a cube keeps a shear stress of about 1 GPa, and aged them: it put a vacancy (neutral, and +2) or a proton at each O, or a hydride beside each metal atom, relaxed, undid that and relaxed again, and kept any form that was over 0.04 eV lower with no O–O or metal–metal bond. A wider search can still find lower ones. A sputtered or ALD film isn't made so, and its structure may differ.", "known_errors": "At 34 sites r²SCAN's search was repeated with twice the effort and another seed. Of their 60 forms, 49 kept their energy within 0.05 eV. Seven came out lower, by up to 0.4 eV (about 30% of r²SCAN's gap), and four higher, by up to 0.75. Forms in five compositions were relaxed again in cells eight times as large, in r²SCAN at the lower cutoff and with no new search. Some bare vacancies then gave their electrons to the band, and fell by 0.4 to 1.5 eV (30% of r²SCAN's gap or more), so the small cell can hold forms that a film wouldn't. They were all three neutral ones whose filled level lay within 0.3 eV of the conduction edge, three of 13 from there to 0.7, and seven of nine at +1 within 0.6, but none of 13 deeper forms. With electrons kept at the defect, 39 levels moved by 0.05 eV (root mean square; 4% of that gap), and 81 formation energies by 0.06, but 20 others, in which more than five atoms move over 0.5 Å, by 0.18 (15%). At the same structures, 16 r²SCAN levels differed in VASP by 0.04 eV, and 40 formation energies by 0.07 (root mean squares; 3 and 5% of the gap). From each method's conduction edge, 29 levels lay on average 0.57 eV higher in r²SCAN than in the RPA with G₀W₀'s edge, and 0.40 higher in HSE06 (19 and 14% of G₀W₀'s gap). DD-PBE0's and HISS's differed from the RPA's by 2 and 5% of it (root mean squares), though their gaps are 17% wider. Those tests were made before starts that rearrange the film were added at −1. With about twice the starts, that form's energy then stayed within 0.05 eV at 11 of 16 sites, fell at two, by up to 0.7 eV (about half of r²SCAN's gap), and rose at three, by up to 0.5. In cells eight times as large, 20 forms with two electrons trapped beside one H were relaxed again too. Five of the nine whose filled level lay over r²SCAN's conduction edge or within 0.3 eV of it gave them to the band, but none of 11 deeper ones. With their electrons kept, their levels moved by 0.05 eV (root mean square; 3% of r²SCAN's gap). ", "lab_check": "We found no measured thermodynamic level or formation energy of this defect in an amorphous film, so those and their trends with composition are unchecked. In crystalline ZnO, r²SCAN makes H on an O site a shallow donor, as is observed. Five of hydrogen's harmonic wavenumbers in crystalline ZnO and In₂O₃ were 5.3% from measured ones in r²SCAN (root mean square, with the stretches' anharmonicity taken out), which just misses our bar of 5%. This defect's two were 8% low and 5% high. HSE06's gap of amorphous InGaZnO₄ is 21% under measured ones, and DD-PBE0's and HISS's are 8 to 9% over.", "cell": {"atoms": "In12 Ga12 Zn48 O84", "side_Å": 12.51, "film's_density_g/cm³": 5.7}, "site": "cell 6, site 118 (In2Zn2), an O that was chosen at random, apart from its cell's others", "that_O_in_the_perfect_film": {"its_metals_(and_how_many_O_each_has)": "Zn at 1.97 Å (4 O), Zn at 1.97 Å (5 O), In at 2.08 Å (5 O), In at 2.48 Å (6 O)", "Bader_charge_e": -1.29, "electron's_potential_energy_over_the_mean_at_O_eV": 0.34, "atoms_within_3.5_Å_xyz": "O 0.00 0.00 0.00; Zn -0.39 0.31 1.91; Zn -1.90 -0.05 -0.54; In 1.05 1.37 -1.16; In 1.56 -1.89 -0.36; O -1.62 -1.34 1.56; O 2.04 -0.54 -1.90; O 2.72 1.45 0.17; O -1.52 1.93 1.88; O -0.24 -2.99 -0.85; Ga -0.80 -2.87 0.94; O -1.91 -1.09 -2.22; Zn 2.73 0.23 1.77; O 0.92 -2.70 1.58; O -0.23 3.14 -1.00; O 1.20 0.81 3.01; O -2.49 1.48 -1.79"}, "cell's_gap_eV": {"r²SCAN": 1.17, "HSE06": 2.35, "DD-PBE0": 3.26, "HISS": 3.24, "HSE06, relaxed": 2.42}, "calculated_static_permittivity_in_the_correction": 12.2, "charges": [{"charge": "+1", "starting_structures": "28", "hydrogen_is": "H on metal", "hydrogen": [{"nearest_O_Å": 2.463, "its_metals": "Zn at 1.86 Å (3 O), Zn at 1.90 Å (4 O), In at 1.90 Å (4 O)", "Bader_charge_e": -0.47}], "from_the_chosen_site_Å": 0.62, "film's_change": {"furthest_move": "Ga by 0.85 Å", "move_over_0.5_Å": "1 Ga, 1 Zn and 1 In", "bonds_broken": "1 Ga–O and 1 Zn–O", "bonds_made": "1 Ga–O"}, "atoms_within_3.5_Å_xyz": "H 0.00 0.00 0.00; Zn -0.07 -0.06 1.85; Zn -1.79 -0.44 -0.46; In 1.28 0.86 -1.11; O -1.19 -1.70 1.33; O -1.21 1.50 1.82; O 0.10 2.68 -1.05; O -1.46 -1.53 -2.05; O 2.22 -1.09 -1.62; O -2.16 1.01 -1.82; Zn -1.04 2.89 0.47; O 2.99 1.02 0.12; O 1.53 0.32 2.87; O 0.84 0.86 -3.15; Ga -0.37 -3.29 0.80", "H's_wavenumbers_cm⁻¹": [1420, 861, 657], "formation_energy_eV": {"r²SCAN": 2.79, "HSE06": 2.78, "DD-PBE0": 3.17, "HISS": 3.25, "HSE06, relaxed": 2.8}, "of_which_the_images'_correction_in_r²SCAN_eV": 0.14, "to_add_for_a_free_energy_eV": {"for its O, against 0.2 bar of O₂": {"100 °C": -0.39}, "for its H, against 0.05 bar of H₂": {"100 °C": 0.3}, "note": "Those two gases can't be in equilibrium together. In H₂, water sets a far lower potential for O, which wasn't calculated."}}, {"charge": "0", "starting_structures": "7, of which 2 gave electrons to the conduction band", "hydrogen_is": "H on metal", "hydrogen": [{"nearest_O_Å": 2.34, "its_metals": "Zn at 1.57 Å (3 O), In at 1.95 Å (4 O)", "Bader_charge_e": -0.43}], "trapped_electrons": {"of_the_highest_filled_level": "In with 3 O has 23% (and gains 0.44 e), In with 4 O has 12% (and gains 0.27 e)", "closest_of_those_metals": "In–In at 3.16 Å, against 3.40 in the perfect film"}, "from_the_chosen_site_Å": 1.09, "film's_change": {"furthest_move": "O by 2.11 Å", "move_over_0.5_Å": "2 O and 1 Ga", "bonds_broken": "2 In–O, 1 Ga–O and 2 Zn–O", "bonds_made": "1 In–O, 1 Ga–O and 1 Zn–O"}, "trapped_electrons'_Kohn–Sham_level_eV": {"r²SCAN": -0.3, "HSE06": -0.93, "DD-PBE0": -1.76, "HISS": -1.51, "HSE06, relaxed": -0.91}, "formation_energy_eV": {"r²SCAN": 4.47, "HSE06": 4.38, "DD-PBE0": 4.41, "HISS": 4.65, "HSE06, relaxed": 4.39}}, {"charge": "−1", "starting_structures": "82, of which 58 gave electrons to the conduction band, 2 trapped their charge elsewhere in the film and 1 went to another place or bonding", "hydrogen_is": "H on metal", "hydrogen": [{"nearest_O_Å": 2.36, "its_metals": "Zn at 1.57 Å (3 O), In at 2.02 Å (4 O)", "Bader_charge_e": -0.43}], "trapped_electrons": {"of_the_highest_filled_level": "In with 3 O has 19% (and gains 0.65 e), In with 4 O has 15% (and gains 0.51 e)", "closest_of_those_metals": "In–In at 2.80 Å, against 3.40 in the perfect film"}, "from_the_chosen_site_Å": 1.14, "film's_change": {"furthest_move": "O by 2.29 Å", "move_over_0.5_Å": "2 O, 1 Ga and 1 In", "bonds_broken": "2 In–O, 1 Ga–O and 1 Zn–O", "bonds_made": "1 In–O, 1 Ga–O and 1 Zn–O"}, "atoms_within_3.5_Å_xyz": "H 0.00 0.00 0.00; Zn -1.38 -0.59 -0.44; In 1.79 0.49 -0.79; Zn 0.44 -0.46 2.19; O 1.93 -0.91 1.01; O -0.64 1.18 2.15; O 0.38 2.48 -0.87; Zn -0.64 2.50 0.74; O -1.99 0.73 -1.81; O -1.14 -1.82 -1.93; O -0.65 -2.16 1.82; O 1.19 0.57 -2.87; O 2.77 -1.40 -1.63", "H's_wavenumbers_cm⁻¹": [1786, 776, 627], "trapped_electrons'_Kohn–Sham_level_eV": {"r²SCAN": -0.16, "HSE06": -0.81, "DD-PBE0": -1.63, "HISS": -1.34, "HSE06, relaxed": -0.89}, "formation_energy_eV": {"r²SCAN": 4.54, "HSE06": 4.12, "DD-PBE0": 3.75, "HISS": 3.98, "HSE06, relaxed": 4.09}, "of_which_the_images'_correction_in_r²SCAN_eV": 0.11, "to_add_for_a_free_energy_eV": {"for its O, against 0.2 bar of O₂": {"100 °C": -0.39}, "for its H, against 0.05 bar of H₂": {"100 °C": 0.31}, "note": "Those two gases can't be in equilibrium together. In H₂, water sets a far lower potential for O, which wasn't calculated."}}], "level_(+1/−1)_from_the_conduction_edge_eV": {"r²SCAN": 0.88, "HSE06": 0.67, "DD-PBE0": 0.29, "HISS": 0.37, "HSE06, relaxed": 0.64}, "stable_charge_at_the_conduction_edge,_before_any_hop": {"r²SCAN": "+1", "HSE06": "+1", "DD-PBE0": "+1", "HISS": "+1", "HSE06, relaxed": "+1"}, "those_methods_agree_on_it": true, "formation_energy_of_this_site's_vacancy_with_no_H,_before_any_settling_elsewhere,_by_charge_eV": {"+2": {"r²SCAN": 2.92, "HSE06": 3.19, "DD-PBE0": 3.99, "HISS": 4.12, "HSE06, relaxed": 3.23}, "0": {"r²SCAN": 3.16, "HSE06": 2.86, "DD-PBE0": 2.89, "HISS": 3.13, "HSE06, relaxed": 2.86}}, "energy_of_filling_it_from_H₂,_for_each_H,_with_electrons_at_the_conduction_edge_eV": {"from charge 0 to +1": {"r²SCAN": -0.37, "HSE06": -0.08, "DD-PBE0": 0.28, "HISS": 0.12, "HSE06, relaxed": -0.06}, "from charge +2 to +1": {"r²SCAN": -0.13, "HSE06": -0.41, "DD-PBE0": -0.81, "HISS": -0.87, "HSE06, relaxed": -0.43}}, "repeats": [{"method": "Exact exchange with RPA correlation in our DFT code, on r²SCAN's orbitals, with a screening cutoff of 200 eV and at the same k-point and structures. The program warns of so coarse a mesh, but in one InGaZnO₄ cell a 2×2×2 one moved a level and two barriers by under 0.01 eV (about 1% of a barrier). The gap and the edge are G₀W₀'s, on r²SCAN, with a 2×2×2 mesh and a screening cutoff of 100 eV, and the images' correction is r²SCAN's.", "cell's_gap_eV": 2.81, "level_(+1/−1)_from_the_conduction_edge_eV": 0.33}], "notes": ["At charge 0, in r²SCAN, the highest filled level lies over the conduction edge or within 0.6 eV of it, so in a larger cell the band may take its electrons.", "At charge −1, in r²SCAN, the highest filled level lies over the conduction edge or within 0.3 eV of it, so in a larger cell the band may take its electrons."], "note_on_the_runs": "A run of rough relaxations has up to four, with the time of all and the steps of the longest.", "run_times": ["rough r²SCAN relaxations of a search, in our DFT code, 15 runs (156 atoms): 53 to 396 s each on 8 vCPUs (AMD EPYC).", "relaxations with a learned potential, and not DFT, 2 runs (156 atoms): 5 to 6 s each on one shared H100.", "rough r²SCAN relaxations of a search, in our DFT code, 32 runs (156 atoms): 109 to 1,327 s each on 4 vCPUs (AMD EPYC, Intel Xeon).", "r²SCAN relaxation and single point, in our DFT code, 3 runs (156 atoms): 131 to 813 s each on 8 vCPUs (AMD EPYC, Intel Xeon).", "single points in HSE06, DD-PBE0, HISS, with the search for lower states, in our DFT code, 2 runs (156 atoms): 43 to 52 s each on one H200.", "HSE06 relaxation and single point, in our DFT code, 2 runs (156 atoms): 23 to 26 s each on one H200.", "r²SCAN force constants by finite differences, in our DFT code, 3 runs (156 atoms): 221 to 232 s each on 8 vCPUs (AMD EPYC, Intel Xeon).", "single points in HSE06, DD-PBE0, HISS, with the search for lower states, in our DFT code, 2 runs (156 atoms): 44 to 227 s each on one H100.", "HSE06 relaxation and single point, in our DFT code, 2 runs (156 atoms): 22 to 71 s each on one H100.", "the molecule O₂ in each method, in our DFT code (2 atoms): 50 s on one H200.", "the molecule H₂ in each method, in our DFT code (2 atoms): 51 s on one H200.", "single point with r²SCAN, then GW, in our DFT code (156 atoms): 40 s on one H200.", "single point with r²SCAN, then the RPA, in our DFT code (156 atoms): 71 s on one H200.", "single point with r²SCAN, then the RPA, in our DFT code (156 atoms): 80 s on one H100.", "r²SCAN relaxation and single point, in our DFT code (156 atoms): 14 s on one H200.", "single points in r²SCAN, HSE06, DD-PBE0, HISS, with the search for lower states, in our DFT code (156 atoms): 92 s on one H200.", "single points in HSE06, with the search for lower states, in our DFT code (156 atoms): 33 s on one H200."]}